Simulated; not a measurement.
{"formula": "Rh9PdPt2", "space_group": "P4/mmm", "property": "Bader charges", "method": {"name": "r²SCAN, with Bader's analysis of the density", "program": "our DFT code", "known_error": "In our tests on over 100 crystals, our DFT code's and VASP's mean charges of an element differed by 0.01 e in the median, and by about 0.3 e at most, in perchlorates, where our DFT code's match a calculation with all the electrons."}, "notes": ["Sites are numbered by element in the order of the structure's list, and are given only where an element's atoms differ by 0.05 e or more.", "A Bader charge is not an oxidation state: in a salt it's usually smaller, and in an alloy it also counts how the atoms share the space.", "Our own script averages the atoms' charges, and gives any maximum of the density on a bond between two like atoms of a non-metal or metalloid to those atoms.", "Electrons between the atoms, as in an electride, count as an atom's unless the density has a maximum there.", "The values leave out spin–orbit coupling.", "The remaining notes are on the crystal's structure and ground state.", "The magnetic orders were compared without spin–orbit coupling, which is strong on Rh, and can change which is lowest."], "caution": "The crystal's structure or ground state is in some doubt; see the notes after the results.", "structure": {"cell": {"a": 3.832, "c": 11.496}, "sites": [["Rh", "1a", 0, 0, 0], ["Rh", "2e", 0, 0.5, 0.5], ["Rh", "2g", 0, 0, 0.333], ["Rh", "4i", 0, 0.5, 0.167], ["Pd", "1c", 0.5, 0.5, 0], ["Pt", "2h", 0.5, 0.5, 0.3333]], "relaxed_in": "r²SCAN", "starting_structure": "a calculated one from the Alexandria database"}, "values": {"mean_charges_e": {"Rh": 0.07, "Pd": -0.08, "Pt": -0.3}, "charges_of_unlike_sites_e": {"Rh1": 0.02, "Rh2": 0.1, "Rh3": 0.1, "Rh4": 0.06}, "mean_basin_volumes_Å3": {"Rh": 13.7, "Pd": 14.0, "Pt": 15.7}}, "ground_state": {"method": "r²SCAN", "program": "our DFT code", "energy_above_hull_meV_per_atom": 38, "magnetic_order": "ferromagnetic", "kind_of_order_is_decided_in_this_method": false}, "notes_on_the_results": {"notes": ["The remaining notes are on the crystal's structure and ground state.", "The magnetic order is undecided, since the lowest states are too close to rank with confidence. DFT often gives a metal weak moments that the real one lacks, so this one's may not be real."]}, "run_times": {"this_property": ["Our DFT code, r²SCAN single point with Bader charges (12 atoms, 648 k-points, spin-polarised): 58 s on 16 vCPUs (Intel Xeon)."]}}